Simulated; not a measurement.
{"property": "XPS core-level shifts at a defect", "host": "hafnon, HfSiO₄", "formula": "HfSiO4", "space_group": "I4_1/amd", "defect": "P on a site of Si next to Ti on a site of Hf", "symbol": "P_Si–Ti_Hf(+1)", "charge": 1, "series": ["Core-level shifts of P in hafnon, HfSiO₄", "Core-level shifts of Ti in hafnon, HfSiO₄", "Core-level shifts of the host's atoms around a guest on a site of Si next to Ti on a site of Hf in hafnon, HfSiO₄"], "method": "Every value is calculated by DFT, and not measured, in the plane-wave PAW program VASP 6.6.1. The cell has 180 sites, on a lattice from r²SCAN in our DFT code, with one mean-value k-point, a cutoff of 410 eV and the PAW files Hf_sv_GW, O, P_GW, Si_GW and Ti_sv. The start is the lowest state of this charge in an earlier search of many sites, shapes and spins, in r²SCAN and HSE06. Its relaxation is in the meta-GGA r²SCAN, as a closed shell. That state's bonds, charges and core levels are used to choose at most three atoms, within 5.5 Å of the defect. On that structure, r²SCAN, the screened hybrid HSE06 and the GGA PBEsol give each one's binding energy as the difference of two total energies (ΔSCF), without and with a whole core hole. Its electron leaves the cell, the valence electrons relax, and the atoms and the other core electrons are held. The hole has no spin, and there is no spin–orbit coupling. Such an energy holds a constant of the PAW file, so only its shift is given, from a reference in the same supercell. Our own code aligns each cell with the perfect one by its far atoms' core levels, and takes out the potential of a charged defect's images, as Kumagai and Oba's point charges (Phys. Rev. B 89, 195205) in the crystal's calculated static permittivity. Bader charges are from critic2, with the smooth valence density summed in the whole density's basins, so they can differ from all-electron ones. The warm-ups start from neutral atoms' density, which in a charged cell draws a harmless warning from VASP's mixer (BRMIX).", "definitions": "A positive shift is to a higher binding energy. It's that between two peaks of one sample, with one Fermi level, in the limit of few defects. A defect that moves the Fermi level also moves all the peaks together, which isn't counted. A charged defect's own potential is counted, with no screening by free carriers or by a nearby defect of the other sign. The initial-state part is from the Kohn–Sham core level in the ground state, and the screening part is the rest, which is negative where the electrons screen the hole better than at the reference. The final state is the one that an SCF with a closed shell reached, and there are no satellites, widths or intensities. Few atoms lie beside a dilute defect, so a shift doesn't show that its peak could be seen. A small v is a vacancy.", "lab_check": "This method missed its lab check, whose mark was a mean miss of 25%. On 36 shifts of a host's atom with one or two known bonds changed, r²SCAN's mean miss was 0.63 eV, or 56% of the measured shifts' mean size (59% in HSE06 and 52% in PBEsol). Of the 34 that were measured at 0.3 eV or more, it gave 33 the right sign and 1 almost no shift, but it gave the smaller shift of Si–H in silicon the wrong sign. All are lines of O, C, Si, Ge or As, so no metal's line was checked, and none was measured at a lone defect in a bulk crystal. They are of the same bond at a surface, at an interface or in a film, where its strain, screening and charge differ. Our shift was too large in 13 of the 14 where our defect was charged (mostly O–H), and too small in 15 of the 22 where it was neutral. On 6 shifts between two forms of a guest, mostly in heavily doped or implanted samples, r²SCAN's mean miss was 2.55 eV (89%), with every sign right. Most of that miss is from two shifts in SiO₂ between forms of opposite charge, which it made about 2.5 times too large.", "known_error": "In our tests in r²SCAN, a cell about twice as large moved 35 shifts at 16 charged defects by a mean 0.02 eV (1.5% of their mean size) and at most 0.08, and 12 shifts at 6 neutral ones by a mean 0.04 eV (6%) and at most 0.15, at a deep defect in silicon. A cutoff of 600 eV with harder PAW files for the light elements moved 20 shifts by a mean 0.01 eV (0.7%). Like atoms' core levels in the perfect cells differ by up to 0.04 eV, and mostly by under 0.01, so a shift of under 0.1 eV means little. Searching 61 defects again, with three times the random moves, found a lower state at 7 of their 183 stable charges (4%).", "notes": ["In our tests on a few gas molecules, the frozen core of this PAW file for P made P 2p shifts about 8% larger than all-electron ΔSCF's in PySCF."], "lines": [{"line": "P 2p", "atom": "P1", "which": "the defect's own P", "neighbours_in_r²SCAN": "4 O at 1.53 to 1.55 Å", "Bader_charge_in_r²SCAN_e": 3.75, "against": "the line of P_Si(+1) in the same crystal", "shift_eV": {"r²SCAN": -0.21, "HSE06": -0.21, "PBEsol": -0.2}, "agreement_between_methods": "The three methods agree on the sign. They span 0.01 eV, or 5% of their mean size.", "parts_in_r²SCAN_eV": {"initial_state": -0.17, "screening": -0.04}, "alignment_and_images_included_in_r²SCAN_eV": -0.05, "reference_sites_in_r²SCAN": [{"neighbours": "4 O at 1.54 Å", "Bader_charge_e": 3.75}]}, {"line": "Ti 2p", "atom": "Ti2", "which": "the defect's own Ti", "neighbours_in_r²SCAN": "8 O at 2.01 to 2.43 Å", "Bader_charge_in_r²SCAN_e": 2.4, "against": "the line of Ti_Hf(0) in the same crystal", "shift_eV": {"r²SCAN": 0.43, "PBEsol": 0.4}, "no_value": {"HSE06": "A run crashed, or passed its limit of time or memory."}, "agreement_between_methods": "The two methods agree on the sign. They span 0.03 eV, or 7% of their mean size.", "parts_in_r²SCAN_eV": {"initial_state": 0.41, "screening": 0.02}, "alignment_and_images_included_in_r²SCAN_eV": 0.26, "reference_sites_in_r²SCAN": [{"neighbours": "8 O at 2.04 to 2.23 Å", "Bader_charge_e": 2.4}]}, {"line": "O 1s", "atom": "O4", "which": "the O whose bonds the defect changes most, or one of several such, which is on or near a site of its own, 1.5 Å from the nearest part of the defect", "neighbours_in_r²SCAN": "1 P at 1.53 Å, 1 Hf at 2.18 Å and 1 Ti at 2.43 Å", "Bader_charge_in_r²SCAN_e": -1.47, "against": "the line of O in the perfect crystal", "shift_eV": {"r²SCAN": 1.1, "HSE06": 1.12, "PBEsol": 1.03}, "agreement_between_methods": "The three methods agree on the sign. They span 0.09 eV, or 8% of their mean size.", "parts_in_r²SCAN_eV": {"initial_state": 1.06, "screening": 0.04}, "alignment_and_images_included_in_r²SCAN_eV": 0.23, "reference_sites_in_r²SCAN": [{"neighbours": "1 Si at 1.62 Å and 2 Hf at 2.12 to 2.26 Å", "Bader_charge_e": -1.48}]}], "structure_in_r²SCAN": {"shape": "One P lies on a 4-fold site of Si, with 4 O at 1.53 to 1.55 Å. One Ti lies on an 8-fold site of Hf, with 8 O at 2.01 to 2.43 Å. Those two atoms are 3.09 Å apart.", "largest_force_eV_per_Å": 0.03, "triplet_above_the_closed_shell_at_this_structure_and_k_point_eV": 3.68, "nearest_and_most_shifted_atoms": {"columns": "atom, x, y and z (Å from the defect's middle), Bader charge (e), and initial-state shift (eV; Hf 4f, O 1s, P 2p, Si 2p and Ti 2p) from its own site in the perfect crystal, or for one of the defect's own atoms from its reference", "rows": ["P1 0.000 0.000 1.546 +3.75 -0.17", "Ti2 0.000 0.000 -1.546 +2.40 +0.41", "O3 -1.185 0.000 0.572 -1.47 +1.06", "O4 1.185 0.000 0.572 -1.47 +1.06", "O5 0.001 1.173 2.560 -1.48 +1.17", "O6 0.000 -1.172 2.560 -1.48 +1.17", "O7 -1.988 0.000 -1.825 -1.43 +0.57", "O8 1.988 0.001 -1.825 -1.43 +0.57", "O9 0.001 1.961 -1.019 -1.43 +0.49", "O10 0.000 -1.961 -1.019 -1.43 +0.49", "O11 0.002 -1.192 -3.320 -1.43 +0.52", "O12 -0.001 1.192 -3.321 -1.43 +0.52", "Si13 0.000 0.000 -4.428 +3.19 +0.29", "Hf14 0.000 0.000 4.577 +2.74 +0.41", "O15 -2.059 0.002 4.114 -1.48 +0.28", "O16 2.060 -0.002 4.114 -1.48 +0.28"]}, "references": {"P_Si(+1)": "One P lies on a 4-fold site of Si, with 4 O at 1.54 Å.", "Ti_Hf(0)": "One Ti lies on an 8-fold site of Hf, with 8 O at 2.04 to 2.23 Å."}, "primitive_cell_Å": ["3.2906 3.2906 2.9854", "-3.2906 -3.2906 2.9854", "3.2906 -3.2906 -2.9854"], "supercell_matrix": [[3, 1, 1], [-1, 0, 2], [-2, -3, -2]], "nearest_image_Å": 13.7}, "run_times": ["r²SCAN relaxation in VASP, with core levels and a triplet's single point, 3 runs (180 atoms): 1,510 to 1,825 s each on 16 vCPUs (AMD EPYC, Intel Xeon).", "r²SCAN relaxation of the perfect cell in VASP, with core levels (180 atoms): 632 s on 16 vCPUs (AMD EPYC).", "r²SCAN single point in VASP, and its Bader charges in critic2, 4 runs (180 atoms): 310 to 627 s each on 16 vCPUs (AMD EPYC, Intel Xeon).", "r²SCAN single points without a core hole and with each, in VASP, from a semilocal warm-up, 4 runs (180 atoms): 942 to 2,302 s each on 16 vCPUs (AMD EPYC, Intel Xeon).", "HSE06 single point without a core hole, in VASP, from a semilocal warm-up, 4 runs (180 atoms): 2,347 to 3,062 s each on 16 vCPUs (AMD EPYC, Intel Xeon).", "HSE06 single point with a core hole, in VASP, from a semilocal warm-up, 5 runs (180 atoms): 1,872 to 16,563 s each on 16 vCPUs (AMD EPYC, Intel Xeon).", "PBEsol single points without a core hole and with each, in VASP, from a semilocal warm-up, 4 runs (180 atoms): 428 to 1,070 s each on 16 vCPUs (AMD EPYC).", "PBEsol single point without a core hole, in VASP, from a semilocal warm-up (180 atoms): 259 s on 16 vCPUs (AMD EPYC).", "HSE06 single point in VASP, with no result as it passed its time limit: 25,204 s on 16 vCPUs (Intel Xeon)."]}